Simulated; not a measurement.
{"formula": "CuInTe2", "space_group": "I-42d", "property": "a calculation that gave no result", "of": {"calculation": "band gap's change with temperature"}, "method": {"name": "the non-adiabatic theory of Allen, Heine and Cardona, with r²SCAN's electrons and harmonic phonons from displaced atoms in a supercell", "program": "dft"}, "notes": ["The remaining notes are on the crystal's structure and ground state.", "The ground state's two gaps alone don't show whether spin–orbit coupling has inverted the bands.", "r²SCAN+rVV10 puts Cu's and Ag's filled d levels too high, so such a compound's gap is typically 0.6 to 1.1 eV too narrow, and can close.", "With spin–orbit coupling a gap in r²SCAN+rVV10 is usually too narrow, unless the bands are inverted, so it needn't be nearer the real one than the gap without."], "structure": {"cell": {"a": 6.199, "c": 12.415}, "sites": [["Cu", "4a", 0, 0, 0], ["In", "4b", 0, 0, 0.5], ["Te", "8d", 0.2156, 0.25, 0.125]], "relaxed_in": "r²SCAN+rVV10", "starting_structure": "a measured one from the Crystallography Open Database"}, "ground_state": {"method": "r²SCAN+rVV10", "program": "dft", "energy_above_hull_meV_per_atom": 0, "magnetic_order": "none"}, "notes_on_the_results": {"notes": ["The long polar waves need the crystal's Born charges, which couldn't be had. The response to a field didn't converge with the k-points."]}, "run_times": {"this_calculation": ["r²SCAN single point (8 atoms, 144 k-points): 19 s on 4 vCPUs (Intel Xeon).", "r²SCAN DFPT permittivity and Born charges with their ground state (8 atoms, 144 k-points, 1,152-point k-mesh for the field's response in a reduced basis): 4.0 min on 16 vCPUs (Intel Xeon).", "r²SCAN DFPT permittivity and Born charges with their ground state (8 atoms, 800 k-points, 1,600-point k-mesh for the field's response in a reduced basis): 13 min on 32 vCPUs (AMD EPYC).", "The learned potential PET-OMAD, relaxation, and quasi-harmonic phonons in supercells (8-atom unit cell): 1.8 min on 4 vCPUs (Intel Xeon).", "r²SCAN+rVV10 single point, 7 runs (8 atoms, 144 k-points): 35 to 46 s each on 4 vCPUs, summing to 4.9 min.", "r²SCAN+rVV10 single point with band energies, 7 runs (8 atoms, 5×5×5 k-mesh, bands at 31 k-points): 55 to 72 s each on 4 vCPUs, summing to 7.0 min.", "The learned potential PET-MAD, relaxation, and quasi-harmonic phonons in supercells (8-atom unit cell): 2.8 min on 4 vCPUs (Intel Xeon).", "Together these used 9.3 vCPU-hours."]}}